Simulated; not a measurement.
{"formula": "Rh2AgSn2", "space_group": "P4/mbm", "property": "relaxed structure and formation energy", "method": {"name": "r²SCAN", "program": "dft", "known_error": "On alloys and other crystals with few anions or none in our tests, it missed measured formation enthalpies by 0.05 eV per atom and volumes by 1.5% on average. Its competing phases and elements may have used any of our builds. Put on one zero, their energies agreed within 0.13 meV per atom in nine of ten, but about one magnetic run in fifty ended in another state."}, "notes": ["A learned potential took the relaxation's first steps, and DFT finished it. No distortion of lower symmetry was looked for, except any that an order of spins or orbitals brings, so the crystal may be unstable against one.", "The values with spin–orbit coupling rest on a further run, with no atom moved. All the others leave it out.", "The hull is built from a list of measured and predicted phases of these elements, in the same method. Most of those were relaxed by a learned potential and then loosely by DFT, which in a few left the potential's cell as it was.", "In our tests the cohesive energies of 22 transition metals missed by 0.4 eV per atom on average, and a compound carries its elements' errors in proportion.", "The states at the Fermi level are averaged over about 0.1 eV.", "The formation energy is relative to fcc Rh, fcc Ag and grey Sn.", "Our list of phases has no other structure of this formula, so none was compared.", "r²SCAN puts grey tin, the reference for Sn, about 0.1 eV per atom too far below white tin, the metal (against the real difference in Mehl et al., arXiv:2010.07168). So a metal's formation energy can be about 0.1 eV too high for each Sn atom, as our fit to measured intermetallics also finds, with a wide scatter. That changes its energy above the hull only where elemental Sn is a competing phase."], "structure": {"cell": {"a": 7.568, "c": 3.081}, "sites": [["Rh", "4g", 0.1402, 0.6402, 0], ["Ag", "2a", 0, 0, 0], ["Sn", "4h", 0.3428, 0.8428, 0.5]], "relaxed_in": "r²SCAN", "before_relaxation": {"source": "a calculated one from the Alexandria database", "space_group": "P4/mbm", "cell": {"a": 7.635, "c": 3.104}, "sites": [["Rh", "4g", 0.1389, 0.6389, 0], ["Ag", "2a", 0, 0, 0], ["Sn", "4h", 0.3413, 0.8413, 0.5]]}}, "values": {"formation_energy_eV_per_atom": -0.324, "energy_above_hull_meV_per_atom": 67, "cohesive_energy_eV_per_atom": 4.38, "band_gap_eV": 0.0, "states_at_fermi_level_per_eV_per_atom": 0.32, "unenhanced_sommerfeld_coefficient_mJ_per_K2_per_mol_of_atoms": 0.76, "density_g_per_cm3": 10.37, "volume_Å3_per_atom": 17.65, "magnetic_order": "none", "formation_energy_with_spin_orbit_eV_per_atom": -0.318, "band_gap_with_spin_orbit_eV": 0.0, "states_at_fermi_level_with_spin_orbit_per_eV_per_atom": 0.31, "dimensions_of_bonding": 3, "is_polar": false, "nearest_neighbours_Å": {"Rh–Sn": 2.66, "Rh–Ag": 2.92}, "neighbours": {"Rh": "6 Sn (2 at 2.66 and 4 at 2.73 Å), 2 Ag at 2.92 Å and 3 Rh (1 at 3.00 and 2 at 3.08 Å)", "Ag": "4 Rh at 2.92 Å, 2 Ag at 3.08 Å and 8 Sn at 3.24 Å", "Sn": "6 Rh (2 at 2.66 and 4 at 2.73 Å), 2 Sn at 3.08 Å and 4 Ag at 3.24 Å"}, "lowest_mixture_of_other_formulas": [{"formula": "RhSn", "space_group": "Pnma", "share_of_atoms": 0.8, "formation_energy_eV_per_atom": -0.488, "structure_is_by_analogy": true}, {"formula": "Ag", "share_of_atoms": 0.2}], "energy_above_that_mixture_meV_per_atom": 67}, "notes_on_the_results": {"notes": ["The RhSn in the mixture lies 27 meV per atom below a measured form, which is in space group P2_13 (COD 1538742).", "No lower state came from starting with parallel spins."]}, "run_times": {"relaxation_and_ground_state": ["The learned potential PET-MAD, first guess at the structure, which DFT may not use (10 atoms): 12 s on 4 vCPUs (AMD EPYC).", "r²SCAN single point, 5 runs (10 atoms): from 8 s (192 k-points, light settings) to 16 s (192 k-points, spin-polarised, light settings) on 4 vCPUs (AMD EPYC), summing to 62 s.", "r²SCAN relaxation (10 atoms, 216 k-points, 5 steps): 25 s on 4 vCPUs (AMD EPYC).", "r²SCAN relaxation (10 atoms, 500 k-points, 4 steps): 12 s on 16 vCPUs (AMD EPYC).", "r²SCAN single point with band energies (10 atoms, 252 k-points, bands at 141 k-points): 9 s on 16 vCPUs (AMD EPYC).", "r²SCAN single point with density of states (10 atoms, 108 k-points, 864-point k-mesh for the density of states): 22 s on 4 vCPUs (AMD EPYC).", "r²SCAN+SOC single point with density of states (10 atoms, 108 k-points, 864-point k-mesh for the density of states): 20 s on 16 vCPUs (AMD EPYC).", "Together these used 19 vCPU-minutes."]}}